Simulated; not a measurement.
{"formula": "Rb3Ac2BiS6", "space_group": "C2/m", "property": "point defect", "of": {"defect": "Bi on Ac's site"}, "method": {"name": "HSE06 supercell at one k-point, with the atoms held where r²SCAN+rVV10 left them after a search in PBEsol, and corrected for its size", "program": "VASP 6.6.1, with our DFT code for the band gap and the permittivities, and pydefect 0.10.1 for the correction", "known_error": "This sort of defect wasn't checked systematically, but donors' levels deeper than 0.1 eV were 0.3 eV from measured ones on average, and anion vacancies' 0.5 eV."}, "notes": ["Charges from +2 to −4 were calculated, in a supercell of 48 atoms whose images lie 11.8 Å apart. There, at one mean-value k-point, away from Γ, VASP relaxed 27 defect structures with PBEsol, and then, with r²SCAN+rVV10, the best at each charge that the defect held. A relaxation stops, often at its first step in the second functional, once it is predicted to gain under 4 meV more in the first or 8 meV in the second, and that gain is counted. One that runs out of steps may have up to 50 meV left. The size correction (after Kumagai and Oba) uses a static permittivity of 9 to 22 by axis.", "Only the nearest neighbours are listed, so longer bonds may be left out.", "In such a compound of Bi, HSE06's gap may be too wide as well as too narrow, and the levels' depths err with it.", "The remaining notes are on the crystal's structure and ground state.", "Without spin–orbit coupling, the gap in r²SCAN+rVV10 of a compound of Pb, Bi or Po can be far wider than the real one, as it is in PbTe and Bi₂Te₃.", "With spin–orbit coupling a gap in r²SCAN+rVV10 is usually too narrow, so it needn't be nearer the real one than the gap without."], "caution": "Some of these results are doubtful; see the notes after them.", "structure": {"cell": {"a": 7.508, "b": 13.004, "c": 8.04, "beta": 108.14}, "sites": [["Rb", "2a", 0, 0, 0], ["Rb", "4g", 0, 0.3337, 0], ["Bi", "2d", 0, 0.5, 0.5], ["Ac", "4h", 0, 0.1667, 0.5], ["S", "4i", 0.2467, 0, 0.7055], ["S", "8j", 0.2295, 0.3391, 0.7059]], "relaxed_in": "r²SCAN+rVV10", "starting_structure": "a calculated one from the Alexandria database"}, "values": {"host_band_gap_eV": 3.76, "stable_charges": null, "transition_levels": [{"charges": "+2/+1", "above_valence_band_eV": null, "below_conduction_band_eV": null}, {"charges": "+1/0", "above_valence_band_eV": null, "below_conduction_band_eV": null}, {"charges": "0/-4", "above_valence_band_eV": 2.96, "below_conduction_band_eV": 0.8}]}, "ground_state": {"method": "r²SCAN+rVV10", "program": "our DFT code", "energy_above_hull_meV_per_atom": 3, "magnetic_order": "none"}, "notes_on_the_results": {"notes": ["VASP then ran HSE06 on seven of the defect's structures and on the perfect cell, with the atoms held. Those are the states that were stable in r²SCAN or might become so, and the hybrid hasn't tested any other charge. The valence-band top is the perfect cell's highest level, moved by r²SCAN's step from its k-point to the true top, and the gap of 3.8 eV is HSE06's by our DFT code. These values leave out spin–orbit coupling, which narrows the ground state's gap by 0.53 eV.", "The study in r²SCAN has these doubts. At a charge of +1, but for the move of the valence-band top to HSE06's, holes are bound hardly more deeply than in the perfect crystal, if at all, and may lie on the host. So that charge isn't counted. Whether a charge more positive than 0 is stable isn't known, since that turns on an energy that this method can't give. The hybrid ran only on its structures, so a level beside a charge of +1 isn't settled here either.", "As the Fermi level rises through the gap, the defect's charge seems to go from +2 to +1, then 0, then −4. (+2/+1) isn't settled, and came out 0.02 eV above the valence-band top and 3.74 eV below the conduction-band bottom. (+1/0) isn't settled, and came out 0.29 eV above the valence-band top and 3.47 eV below the conduction-band bottom. (0/−4) lies 2.96 eV above the valence-band top and 0.80 eV below the conduction-band bottom. It takes more than one electron at once (negative U), and there the charge −1 lies 0.27 eV higher, −2 lies 0.25 eV higher and −3 lies 0.29 eV higher.", "Counting from the valence-band top, the study from r²SCAN+rVV10's energies, in the same gap, has (+2/+1) at 0.13 eV; (+1/0) at 0.36 eV; (0/−4) at 2.98 eV. Not all of that study's levels are settled.", "At a charge of +2, it has 6 S at 2.76 to 2.83 Å, where Ac had 6 S at 2.99 Å. At a charge of +1, with one unpaired electron and 79% of the atoms' spin on six S, it has 6 S at 2.80 to 2.85 Å, where Ac had 6 S at 2.99 Å. At a charge of 0, it has 6 S at 2.88 to 2.90 Å, where Ac had 6 S at 2.99 Å. At a charge of −4, it has 2 S at 2.68 to 3.01 Å and 1 Bi at 2.94 Å, where Ac had 6 S at 2.99 Å (of which 4 S are now 3.75 to 4.29 Å away), and lies 1.4 Å off the site, and one S atom has moved 1.0 Å away from the defect's site.", "At a charge of −4 at least one starting structure didn't settle, or rearranged the whole cell, and is left out. That near the valence-band top, and at so high a charge, (+2/+1) may not lie in the gap at all, given the error of the correction for the cell's size."]}, "run_times": {"this_property": ["Our DFT code, r²SCAN single point, 2 runs (12 atoms): 9 s (3×3×3 k-mesh) and 23 s (5×5×5 k-mesh) on 4 vCPUs (AMD EPYC).", "Our DFT code, r²SCAN single point with band energies, 3 runs (12 atoms, 3×3×3 k-mesh): from 13 s (bands at 75 k-points) to 14 s (bands at 78 k-points) on 16 vCPUs (AMD EPYC), summing to 40 s.", "Our DFT code, r²SCAN single point with band energies (12 atoms, 63 k-points, bands at 4 k-points): 28 s on 4 vCPUs (AMD EPYC).", "Our DFT code, HSE06 single point with band energies (12 atoms, 18 k-points, bands at 6 k-points): 3.9 min on 16 vCPUs (AMD EPYC).", "Our DFT code, r²SCAN DFPT Γ-point phonons, permittivity and Born charges with their ground state (12 atoms, 3×3×3 k-mesh, 4×4×4 k-mesh for the field's response in a reduced basis, 384-point k-mesh for the sum of the electric susceptibility): 3.8 min on 16 vCPUs (AMD EPYC).", "pydefect, finite-size charge corrections, 33 runs: 2 to 3 s each on 4 vCPUs (AMD EPYC), summing to 69 s.", "Its runs, timed or not, include those on the perfect crystal, and the semilocal search for the defect's structures."]}}